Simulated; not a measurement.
{"formula": "NbVW", "space_group": "P4/nmm", "property": "electric field gradients and quadrupole couplings", "method": {"name": "r²SCAN", "program": "dft", "known_error": "In our tests on 74 crystals, 83 quadrupole couplings of various elements lay typically 10% from the measured ones, and within 25% four times in five, though small ones can be far off."}, "notes": ["The gradients are for atoms at rest. Vzz is the tensor's principal value of largest size. A coupling is the size of eQVzz/h, for the isotope's tabulated quadrupole moment Q (Stone, IAEA, INDC(NDS)-0833, 2021).", "Spin–orbit coupling is left out, which can move the gradients at and beside W. In our tests it moved some heavy elements' by next to nothing, and Bi's in Bi₂Se₃ by over half.", "We haven't compared a gradient at W with measurement, so the known error doesn't cover it."], "caution": "Some of these results are doubtful; see the notes after them.", "values": {"sites": {"Nb": {"Vzz_1e21_V_per_m2": 0.22, "asymmetry": 0.0, "Vzz_axis": "along c (towards a neighbouring V)", "isotope": "93Nb", "quadrupole_coupling_size_MHz": 1.73, "highest_NQR_line_MHz": 0.289}, "V": {"Vzz_1e21_V_per_m2": -1.09, "asymmetry": 0.0, "isotope": "51V", "quadrupole_coupling_size_MHz": 1.37, "highest_NQR_line_MHz": 0.294}, "W": {"Vzz_1e21_V_per_m2": 3.57, "asymmetry": 0.0}}}, "structure": {"origin_choice": 2, "cell": {"a": 3.158, "c": 9.433}, "sites": [["Nb", "2c", 0.25, 0.25, 0.0927], ["V", "2c", 0.25, 0.25, 0.42], ["W", "2c", 0.25, 0.25, 0.734]], "relaxed_in": "r²SCAN", "starting_structure": "a calculated one from the Alexandria database"}, "ground_state": {"method": "r²SCAN", "program": "dft", "energy_above_hull_meV_per_atom": 79, "magnetic_order": "none"}, "notes_on_the_results": {"notes": ["At Nb, a coarser mesh of k-points changes the gradient by 14%.", "By Löwdin's projections, Nb's d orbitals hold 4.43 electrons, and dxy + dx²−y² − (dxz + dyz)/2 − dz² is +0.02, with z along the axis of Vzz. These counts move charge from anions to cations, so they compare only between sites with like neighbours, and to about 0.03 electron. A positive imbalance makes Vzz more positive, but uneven p orbitals, which aren't counted, often outweigh it.", "At V and W, a coarser mesh of k-points may change the gradient by up to a quarter, or by 0.04 × 10²¹ V/m² where it is small.", "The remaining notes are on the crystal's structure and ground state.", "Another structure of this formula, one built by analogy with a form of NbVCr, in space group Imma, lies 66 meV per atom below the crystal."]}, "run_times": {"this_property": ["r²SCAN single point with electric field gradients (6 atoms, 3,888 k-points): 13 s on 16 vCPUs (Intel Xeon).", "r²SCAN single point with electric field gradients (6 atoms, 1,960 k-points): 24 s on 4 vCPUs (Intel Xeon).", "r²SCAN single point (6 atoms, 968 k-points): 15 s on 4 vCPUs (Intel Xeon).", "Together these used 6.1 vCPU-minutes."]}}